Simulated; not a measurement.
{"formula": "LiYbFeF6", "space_group": "P-1", "property": "orbital make-up of the electronic states", "method": {"name": "r²SCAN+U (U = 2.5 eV on Fe), with Löwdin's projections of the states", "program": "our DFT code", "known_error": "In our tests on eleven compounds of Cr to Ni, VASP's U, which acts on other orbitals than our DFT code's, gave the d states 1 to 9 points more of the valence edge, in one made the lowest empty state another band's, and moved the d states' centre up by up to 0.4 eV and the anion's p down by up to 0.6 in the five where those were compared, while another choice of orbitals often changes a share by 10 to 60% of itself."}, "notes": ["Our DFT code projects the states on free atoms' orbitals, made orthogonal by Löwdin's method, and our own script averages over energy, so counts and shares are approximate.", "A shell's centre is the mean energy of the middle 80% of its filled states, over all its element's atoms, and its marks are the means around their 10% and 90% points. Its count includes its share of the bonds, so a formally empty shell has one too.", "What a shell has below the lowest energy that is counted, as in the 2s bands of N, O and F, is left out, so its count can be short.", "Energies are from the valence-band top, and states are counted down to −12 eV. A shell may have gaps between its marks, so its centre is a mean and needn't be a level. Weight in a distant band can pull a mark far out, and the centre too.", "The U lowers the filled states of the shell that it acts on and raises the empty ones, so these figures depend on its size.", "The shares of the highest filled and the lowest empty state are means over any states that are degenerate with them. Those within 0.3 eV can differ, since a flatter band nearby can outweigh that state.", "Most metals' empty p shells aren't projected on, so their neighbours' counts and shares take in part of that weight.", "The d shell of Yb is wide enough to take in part of the neighbours' states, so its weight in the filled states can be too high.", "These states are calculated without spin–orbit coupling, which would split Yb 4f.", "The remaining notes are on the crystal's structure and ground state.", "The crystal's structure is within 0.1 Å of space group P-31c.", "r²SCAN binds trivalent Yb too weakly, by about 0.6 eV for each Yb atom beyond its usual error, and divalent YbCl₂ by 0.4, in our tests against measurement. It also puts Yb's filled 4f levels too high, which narrows the gap of a compound of divalent Yb or closes it.", "Beside the open 4f shell of trivalent Ce, Eu or Yb, the gap in r²SCAN+U usually opens at the 4f levels, and was 4 to 8 times too narrow in our tests on five oxides.", "r²SCAN+U can choose the wrong magnetic order, or give one to a crystal that really has none.", "With a U, an order of the d orbitals can distort a crystal far more than it really does."], "caution": "The crystal's structure or ground state is in some doubt; see the notes after the results.", "structure": {"cell": {"a": 5.11, "b": 5.141, "c": 9.705, "alpha": 89.83, "beta": 89.95, "gamma": 60.33}, "sites": [["Li", "2i", 0.3353, 0.3293, 0.2502], ["Yb", "1a", 0, 0, 0], ["Yb", "1b", 0, 0, 0.5], ["Fe", "2i", 0.3344, 0.3324, 0.7504], ["F", "2i", 0.0023, 0.3422, 0.3665], ["F", "2i", 0.0035, 0.345, 0.8654], ["F", "2i", 0.3397, 0.0074, 0.134], ["F", "2i", 0.3437, 0.6584, 0.8664], ["F", "2i", 0.3455, 0.6584, 0.3647], ["F", "2i", 0.348, 0.9945, 0.6338]], "relaxed_in": "r²SCAN+U (U = 2.5 eV on Fe)", "starting_structure": "a guess, made by putting other elements into another crystal's structure, and relaxing or resizing it with learned potentials"}, "values": {"filled_shells": {"Yb 5d": {"electrons_per_atom": 0.8, "centre_eV": -5.9, "lower_mark_eV": -7.0, "upper_mark_eV": -4.5}, "Yb 4f": {"electrons_per_atom": 13.2, "centre_eV": -1.6, "lower_mark_eV": -2.3, "upper_mark_eV": -0.9}, "Fe 3d": {"electrons_per_atom": 6.0, "centre_eV": -4.56, "lower_mark_eV": -7.3, "upper_mark_eV": -0.8}, "F 2p": {"electrons_per_atom": 5.7, "centre_eV": -5.34, "lower_mark_eV": -6.8, "upper_mark_eV": -4.1}}, "shares_within_0.3_eV_of_the_valence_band_top_percent": {"Fe 3d": 74, "Yb 4f": 21, "F 2p": 5}, "shares_within_0.3_eV_of_the_conduction_band_bottom_percent": {"Yb 4f": 77, "Fe 3d": 19, "F 2p": 4}, "shares_of_the_highest_filled_state_percent": {"Fe 3d": 91, "F 2p": 7, "Yb 4f": 2}, "shares_of_the_lowest_empty_state_percent": {"Yb 4f": 97, "F 2p": 2}}, "ground_state": {"method": "r²SCAN+U", "program": "our DFT code", "energy_above_hull_meV_per_atom": 37, "magnetic_order": "antiferromagnetic", "kind_of_order_is_decided_in_this_method": false}, "notes_on_the_results": {"notes": ["The remaining notes are on the crystal's structure and ground state.", "The crystal's relaxation began in space group P-31c with 18 atoms in the primitive cell, and didn't keep that symmetry.", "One structure of this formula that might lie lower, LiYbFeF₆ (structure by analogy, a second form in space group P-31c, with 18 atoms in its primitive cell), went uncalculated, so the energy above the hull may be too low.", "The magnetic order is undecided, since the lowest states are too close to rank with confidence.", "The electrons with a U may settle in several states, and this is the lowest that a search found in this cell."]}, "run_times": {"this_property": ["Our DFT code, r²SCAN+U single point with density of states, with its SCF unconverged (36 atoms, 112 k-points, 462-point k-mesh for the density of states, spin-polarised): 4.8 min on 16 vCPUs (Intel Xeon).", "Our DFT code, r²SCAN+U single point with density of states (36 atoms, 112 k-points, 462-point k-mesh for the density of states, spin-polarised): 68 min on 32 vCPUs (Intel Xeon).", "Together these used 38 vCPU-hours."]}}